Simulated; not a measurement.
{"formula": "Li3Ga(BO3)2", "space_group": "P-1", "property": "Seebeck coefficient against doping and temperature", "of": {"carriers": "holes"}, "method": {"name": "Boltzmann equation at a constant relaxation time, on r²SCAN's bands with spin–orbit coupling", "program": "The DFT code and BoltzTraP2 26.3.1", "known_error": "In our only tests with gaps over 1 eV in r²SCAN, on three oxides and TiCoSb, whose gaps reach 2.2 eV, it fell short of all 14 measured coefficients, typically by a third."}, "notes": ["BoltzTraP2 interpolated the bands from 224 k-points that symmetry leaves distinct, and misses further points near the edges by about 1 meV.", "Each mass is that of one parabolic band with as many holes and the same conductivity or Seebeck coefficient.", "The values without an axis are for grains of all orientations side by side. In so low a symmetry the axes are the conductivity's principal ones, which are found anew at each doping and temperature.", "While one sign of carrier conducts, the coefficient depends on how the relaxation time changes with energy, and not on its length. The second set of values has scattering in proportion to the density of states, which in doped crystals missed measurements by more, nearly always falling short, and sometimes had the wrong sign.", "Doping only moves the Fermi level in the static crystal's bands, which is crude at 10²¹ per cm³. Phonon drag and polarons are left out, and whether the crystal can be so doped or so heated isn't calculated.", "The remaining notes are on the crystal's structure and ground state.", "The gap in r²SCAN is typically 20 to 30% too narrow, by our tests."], "caution": "Some of these results are doubtful; see the notes after them.", "structure": {"cell": {"a": 4.924, "b": 6.202, "c": 7.895, "alpha": 74.67, "beta": 90.84, "gamma": 90.46}, "sites": [["Li", "2i", 0.1761, 0.5335, 0.26], ["Li", "2i", 0.1659, 0.2425, 0.6085], ["Li", "2i", 0.3223, 0.4021, 0.9259], ["Ga", "2i", 0.3541, 0.0512, 0.2688], ["B", "2i", 0.1613, 0.8248, 0.9105], ["B", "2i", 0.3408, 0.6742, 0.5703], ["O", "2i", 0.1217, 0.1737, 0.0902], ["O", "2i", 0.2063, 0.5111, 0.6832], ["O", "2i", 0.2236, 0.7833, 0.4078], ["O", "2i", 0.2995, 0.6684, 0.0305], ["O", "2i", 0.2895, 0.9857, 0.778], ["O", "2i", 0.3894, 0.2661, 0.3985]], "relaxed_in": "r²SCAN", "starting_structure": "a calculated one from the Materials Project"}, "values": {"net_doping_per_cm3": [1e+18, 1e+19, 1e+20, 1e+21], "seebeck_coefficient_microvolt_per_K": {"300 K": [736, 538, 339, 142], "600 K": [782, 584, 386, 185], "900 K": [811, 612, 414, 214]}, "seebeck_coefficient_with_scattering_by_density_of_states_microvolt_per_K": {"300 K": [714, 516, 319, 132], "600 K": [768, 570, 371, 171], "900 K": [796, 598, 399, 198]}, "seebeck_coefficient_by_axis_microvolt_per_K": {"best conducting": {"300 K": [740, 542, 343, 143], "600 K": [777, 578, 380, 177], "900 K": [799, 600, 402, 200]}, "second": {"300 K": [720, 521, 324, 133], "600 K": [794, 596, 398, 204], "900 K": [834, 636, 438, 241]}, "third": {"300 K": [738, 540, 343, 155], "600 K": [826, 628, 430, 236], "900 K": [871, 673, 475, 278]}}, "conductivity_over_relaxation_time_1e18_per_ohm_m_s": {"300 K": [0.0032, 0.032, 0.32, 2.8], "600 K": [0.0021, 0.021, 0.21, 1.9], "900 K": [0.0015, 0.015, 0.14, 1.3]}, "conductivity_over_relaxation_time_by_axis_1e18_per_ohm_m_s": {"best conducting": {"300 K": [0.0074, 0.074, 0.73, 6.7], "600 K": [0.0048, 0.048, 0.48, 4.3], "900 K": [0.0032, 0.032, 0.32, 2.9]}, "second": {"300 K": [0.0018, 0.018, 0.18, 1.4], "600 K": [0.0012, 0.012, 0.12, 1.1], "900 K": [0.00088, 0.0088, 0.088, 0.82]}, "third": {"300 K": [0.0004, 0.004, 0.04, 0.34], "600 K": [0.00032, 0.0032, 0.032, 0.3], "900 K": [0.00028, 0.0028, 0.028, 0.27]}}, "fermi_level_below_the_valence_band_top_eV": {"300 K": [-0.17, -0.11, -0.05, 0.02], "600 K": [-0.39, -0.27, -0.15, -0.02], "900 K": [-0.63, -0.45, -0.27, -0.08]}, "conductivity_mass_in_electron_masses": {"300 K": [8.8, 8.8, 8.9, 10], "600 K": [13, 13, 14, 15], "900 K": [19, 19, 20, 21]}, "seebeck_mass_in_electron_masses": {"300 K": [6.5, 6.5, 6.5, 5.6], "600 K": [4.7, 4.7, 4.6, 4.2], "900 K": [3.9, 3.9, 3.9, 3.6]}, "highest_power_factor_over_relaxation_time_1e10_W_per_m_K2_s": {"300 K": 6.1, "600 K": 6.5, "900 K": 6.0}, "doping_at_that_power_factor_per_cm3": {"300 K": 6e+20, "600 K": 9e+20, "900 K": 1e+21}, "seebeck_coefficient_at_that_power_factor_microvolt_per_K": {"300 K": 188, "600 K": 195, "900 K": 214}, "gap_of_these_bands_eV": 4.97}, "ground_state": {"method": "r²SCAN", "program": "dft", "energy_above_hull_meV_per_atom": 14, "magnetic_order": "none"}, "notes_on_the_results": {"notes": ["The holes are so heavy that they may hop rather than move in bands, which the calculation assumes.", "The bands have a gap of 4.97 eV, against a gap of 4.97 eV without spin–orbit coupling.", "Within 0.3 eV of their top, the valence bands have maxima at the zone-boundary point k = (0.5, −0.5, 0) (one valley) and at the zone-boundary point k = (0.5, 0, 0) (one valley, 0.16 eV lower). Here k is in the reciprocal axes of the conventional cell. Valleys with a barrier of under 15 meV between them count as one.", "The highest power factor is sought among the dopings of 10¹⁷ to 10²¹ per cm³ that give the coefficient the carriers' own sign, and leave the Fermi level within 0.5 eV of the gap. At 900 K it is still rising at one of those limits.", "The remaining notes are on the crystal's structure and ground state.", "The crystal's relaxation moved far from the starting structure."]}, "run_times": {"this_property": ["r²SCAN+SOC single point with band energies, 3 runs (24 atoms, 48 k-points): from 30 s (bands at 71 k-points) to 36 s (bands at 111 k-points) on 16 vCPUs, summing to 97 s.", "BoltzTraP2, band interpolation and Boltzmann transport (24 atoms, 12 bands, 224 irreducible k-points): 7 s on 4 vCPUs (AMD EPYC).", "BoltzTraP2, band interpolation and search for valleys (24 atoms, 12 bands, 224 irreducible k-points): 4 s on 4 vCPUs (AMD EPYC).", "Together these used 27 vCPU-minutes."]}}